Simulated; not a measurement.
{"formula": "SrPd2B2C", "space_group": "I4/mmm", "property": "optical response and colour of a metal", "method": {"name": "r²SCAN", "program": "dft", "known_error": "In our tests on 21 metals, its reflectance near 633 nm missed the measured one by 4 percentage points in the median, but by 19 to 28 in copper, TiN and AuAl₂, and in an earlier test by 38 in VN."}, "notes": ["The spectrum is that of independent particles, without local fields or spin–orbit coupling. The free electrons' damping isn't calculated, but taken as 0.1 eV. The transitions between bands are smeared by 0.1 eV, and their lifetimes, which would smooth peaks and dips, are left out.", "The lowest plasmon is taken as the first energy at which ε₁ rises through zero with an ε₂ under 2, or under 5 if that zero is sharp."], "values": {"unscreened_plasma_energy_of_free_electrons_eV": 3.8, "least_unscreened_plasma_energy_over_polarisations_eV": 3.66, "polarisation_of_plasmon_and_onset": "none, as they are those of the mean ε", "lowest_plasmon_eV": null, "interband_onset_eV": null, "reflectance_percent": {"450 nm": 44, "550 nm": 41, "633 nm": 40, "650 nm": 41}, "permittivity_at_633_nm": {"ε1": 5.6, "ε2": 16}, "dip_in_reflectance": {"wavelength_nm": 610, "reflectance_percent": 40}, "interband_ε2": {"0.5 eV": 9.1, "0.75 eV": 11, "1 eV": 12, "1.25 eV": 12, "1.5 eV": 18, "2 eV": 15, "3 eV": 15, "5 eV": 4.5}, "colour_CIELAB": {"L*": 70, "a*": 0, "b*": -3, "C*": 4}, "sunlight_absorbed_by_an_opaque_piece_percent": 53, "daylight_through_a_10_nm_film_percent": 36, "width_of_hyperbolic_range_eV": 0.0, "absorption_of_a_small_sphere_in_water_um2_per_um3": {"400 to 700 nm": 15, "700 to 1350 nm": 7.6}, "mean_interband_ε2_from_800_to_2500_nm": 13}, "structure": {"cell": {"a": 3.947, "c": 10.332}, "sites": [["Sr", "2a", 0, 0, 0], ["Pd", "4d", 0, 0.5, 0.25], ["B", "4e", 0, 0, 0.3585], ["C", "2b", 0, 0, 0.5]], "relaxed_in": "r²SCAN", "starting_structure": "a calculated one from the Alexandria database"}, "ground_state": {"method": "r²SCAN", "program": "dft", "energy_above_hull_meV_per_atom": 49, "magnetic_order": "none"}, "notes_on_the_results": {"notes": ["A reflectance is a flat surface's at normal incidence, and the colour is that of its mirror reflection in daylight. They and ε are means over polarisations. The film is free-standing, and the sunlight is AM1.5G. The sphere is far smaller than the wavelength, and a value for a range is a mean over photon energy. The dip is the lowest clear local minimum from 390 to 750 nm, and its place is only rough.", "The crystal is so anisotropic that the film is calculated from the whole tensor of ε, and not from its mean. The film's value is the daylight that passes through flat grains which are much wider than the wavelength, averaged over all their orientations, for unpolarised light that falls face on. A single crystal 10 nm thick would pass 30 to 46%, depending on its orientation. A film whose grains are far smaller than its thickness would pass 32%, by Bruggeman's effective medium. We haven't tested either model of the grains against a measured film, and grains of a size between them can give a value outside both.", "The free electrons' plasma energy is 3.80 eV (3.9 across c and 3.7 along c). The mean ε₁ first rises through zero at 0.85 eV, but with an ε₂ of 14 that is too damped to count as a plasmon. The mean ε has no plasmon up to 24 eV.", "Up to 8 eV, the mean ε₂ of the transitions between bands has a local peak of 18 at 1.6 eV. It is already over 1 at 0.3 eV, the lowest energy that is looked at, so no onset is given.", "At 633 nm, by axis, ε is 2.6 + 7.4i across c and 12 + 32i along c. Depending on the polarisation, it reflects 32% across c and 57% along c, a contrast of 25 points.", "Between 0.5 and 5 eV, a small sphere of it in water absorbs with its most prominent peak at 1.80 eV, where its cross-section for each volume is 15 μm² per μm³ and ε is 0.08 + 8.2i for the polarisation that absorbs most. By 5 eV that cross-section has risen further, to 91. The sphere's plasmon needs ε₁ near −3.5 and a small ε₂.", "From 2.73 eV to 4.87 eV, ε₁ is negative for one polarisation and positive for another, and that is the widest of several such stretches. But to count as hyperbolic it has to be larger in size than ε₂ in both, and no such range is 0.05 eV wide. Within that stretch it comes nearest at 3.44 eV, where ε is 2.2 + 7.8i across c and −12 + 8.9i along c."]}, "run_times": {"this_property": ["r²SCAN single point with independent-particle optics (6 atoms, 864 k-points, 71 bands, k·p interpolation between the k-points): 40 s on 4 vCPUs (AMD EPYC)."]}}